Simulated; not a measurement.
{"formula": "Rb2KAmCl6", "space_group": "R-3m", "property": "effective masses", "method": {"name": "r²SCAN+rVV10 without spin–orbit coupling or phonons, as the bare bands' conductivity masses, averaged over each edge's carriers at 300 K", "program": "The DFT code and BoltzTraP2 26.3.1"}, "notes": ["A carrier's mass is the harmonic mean over directions.", "The distance to the next band is the least at one k-point, among the states within 0.1 eV of the edge.", "A density-of-states mass is that of one band with both spins which would hold as many carriers.", "Spin–orbit coupling splits a degenerate valence top, and can make the holes' density-of-states mass lighter.", "The moments are held in their order, which a real crystal may have lost at 300 K. Another order, even of nearly the same energy, can halve or double a heavy mass.", "Values are capped at 50 mₑ. A heavier mass is only rough, and the interpolation's noise can make it far too light.", "In reality an actinide's 5f bands are much changed by spin–orbit coupling and by correlation, which are left out, so the figures for any edge that is made of them are only a rough guide.", "Coordinates of k are in the reciprocal axes of the conventional cell.", "The remaining notes are on the crystal's structure and ground state.", "Nearly all the compounds of Am from which the hull is built are copies of like elements' compounds, so a missing competing phase is likelier than usual.", "A partly filled 5f shell has several states in r²SCAN, and a calculation can end in one that is up to 0.1 eV per atom above the lowest, with another gap and another ranking of the magnetic orders. An order of the 5f electrons can distort a crystal far more here than it really does: in our tests it strained a cubic one by 3.5%. In our tests against measurement, r²SCAN bound trivalent americium too weakly, by about 0.8 eV for each Am atom, and tetravalent by 0.4. So it can make americium divalent where it really isn't.", "The ground state's moments on americium are the spins alone, without the orbital moments that spin–orbit coupling brings. In trivalent americium, the usual kind, the orbital moment cancels the spin, so americium may really have no moment.", "r²SCAN puts the filled 5f levels of americium too high and the empty ones too low, so the real gap may be much wider than r²SCAN's, as it was by 1.5 to 2 eV in our tests of three dioxides.", "With spin–orbit coupling a gap in r²SCAN+rVV10 is usually too narrow, so it needn't be nearer the real one than the gap without.", "r²SCAN+rVV10 can choose the wrong magnetic order, or give one to a crystal that really has none."], "caution": "Some of these results are doubtful; see the notes after them.", "values": {"electron_mass_mₑ": 24, "electron_masses_by_direction_mₑ": {"in the ab plane": 26, "along c": 20}, "electron_density_of_states_mass_mₑ": 5.8, "effective_density_of_conduction_states_at_300_K_per_cm3": 3.5e+20, "conduction_bottom_at": "zone-boundary point k = (0, 0, 1.5)", "distance_to_the_next_conduction_band_of_its_spin_eV": 2.91, "distance_to_the_conduction_bottom_of_the_other_spin_eV": 2.55, "hole_mass_mₑ": 21, "hole_masses_by_direction_mₑ": {"in the ab plane": 15, "along c": "over 50"}, "hole_density_of_states_mass_mₑ": 11, "effective_density_of_valence_states_at_300_K_per_cm3": 9.3e+20, "valence_top_at": "Γ", "distance_to_the_next_valence_band_of_its_spin_eV": 0.0, "distance_to_the_valence_top_of_the_other_spin_eV": 1.75}, "structure": {"cell": {"a": 7.643, "c": 21.355}, "sites": [["Rb", "6c", 0, 0, 0.2181], ["K", "3a", 0, 0, 0], ["Am", "3b", 0, 0, 0.5], ["Cl", "18h", 0.1638, 0.8362, 0.0971]], "relaxed_in": "r²SCAN+rVV10", "starting_structure": "a guess, made by putting other elements into another crystal's structure, with its cell estimated from like compounds, by learned potentials and a fit to DFT's volumes"}, "ground_state": {"method": "r²SCAN+rVV10", "program": "dft", "energy_above_hull_meV_per_atom": 83, "magnetic_order": "ferromagnetic", "kind_of_order_is_decided_in_this_method": false}, "notes_on_the_results": {"notes": ["Holes, whose edge lies at Γ: 15.3 mₑ in the ab plane and 85 along c, with a harmonic mean of 21.0. Their density-of-states mass, that of one band with both spins which would hold as many carriers as all their valleys do, is 11.2 mₑ. Two bands of one spin meet at the edge, to within 5 meV. The other spin's edge lies about 1.75 eV lower.", "The gap of these bands, 0.67 eV, is well under HSE06's, 3.07, so their edges may be other states than the real ones, or have other shapes.", "The remaining notes are on the crystal's structure and ground state.", "The crystal's relaxation began in space group Fm-3m with 10 atoms in the primitive cell, and didn't keep that symmetry.", "The magnetic order is undecided, since the lowest states are too close to rank with confidence. The spins lie 7.6 Å or more apart and hardly couple, so they would be paramagnetic at all but the lowest temperatures."], "on_the_method": {"known_error": "We have no test on magnets or on bands as narrow as its electrons' and holes', whose masses depend strongly on the functional, and whose real carriers often hop as small polarons."}}, "run_times": {"this_property": ["r²SCAN+rVV10 single point with band energies, 4 runs (10 atoms, 100 k-points, spin-polarised): from 29 s (bands at 28 k-points) to 84 s (bands at 320 k-points) on 16 vCPUs (Intel Xeon), summing to 3.8 min.", "r²SCAN+rVV10 single point with band energies (10 atoms, 100 k-points, bands at 1 k-point, spin-polarised): 78 s on 4 vCPUs (Intel Xeon).", "BoltzTraP2, band interpolation and Boltzmann transport (10 atoms, 4 bands, 80 irreducible k-points): 4 s on 4 vCPUs (AMD EPYC).", "Together these used 66 vCPU-minutes."]}}